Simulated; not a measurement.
{"title": "Selective deposition: MoCl₅ [molybdenum pentachloride] on a layer of the inhibitor SiMe₃(NMe₂) [(dimethylamino)trimethylsilane] on bare cubic TaN(100), distorted", "layer": {"each_molecule_binds_by": "SiMe₃(NMe₂) → SiC₅H₁₄N* + ½ H₂", "molecules_in_the_full_cell": 3, "molecules_per_nm2": 1.9, "note": "The layer is taken as given here, whether or not it would form and last at a process's temperature."}, "notation": "A star marks what is bound to the surface, and an inhibitor's group is written as its formula in square brackets.", "series": [{"series": "Selective deposition: MoCl₅ [molybdenum pentachloride] on a layer of SiMe₃(NMe₂) [(dimethylamino)trimethylsilane] on each surface", "what_changes": "the surface"}, {"series": "Selective deposition: each precursor on a layer of SiMe₃(NMe₂) [(dimethylamino)trimethylsilane] on bare cubic TaN(100), distorted", "what_changes": "the precursor"}, {"series": "Selective deposition: MoCl₅ [molybdenum pentachloride] on a layer of each inhibitor on bare cubic TaN(100), distorted", "what_changes": "the inhibitor"}], "method": {"slab": "The slab was cut from the bulk crystal, with 3 atomic layers. The lowest is held at the bulk's places. The best arrangements from annealing with the learned potential PET-MAD-S were at most 0.01 eV lower in DFT. Learned potentials proposed the layer's packing. For this record DFT relaxed all but the 32 held atoms of the slab's 159 (Ta₄₈Si₃C₁₅H₄₂N₅₁), in a periodic cell of 12.41 by 12.41 Å at 90° (1.54 nm²) that is 22.5 Å high. Those atoms and that height are the full layer's.", "dft": "Plane-wave PAW DFT, with a cutoff of 510 eV (around which the plane waves fade out), a 3×3 mesh of k-points centred on Γ, Gaussian smearing of 0.2 eV and a dipole correction. Each gas is one molecule in a box, at the same cutoff. Structures were converged on r²SCAN+rVV10's own forces, to 0.05 eV/Å, or at worst 0.1, unless a doubt says otherwise, by our optimiser, in which a learned potential only chooses the next point. Each energy is then a single point with a search for lower electronic states, magnetic ones included. The values in optB88-vdW and rev-vdW-DF2 are such single points on r²SCAN+rVV10's structures, and not those methods' own minima or saddles.", "search": "The structures were proposed by the potential PET-MAD (PET-MAD-S 1.6, learned from r²SCAN without spin), with D3(BJ) added. It would flatten this face, so its forces on the face's atoms were shifted to vanish at the clean slab's structure in DFT. For binding, the whole precursor was dropped on the layer from up to 32 starts, and the lowest were briefly annealed with the layer. A reaction's own start counts as bound too, unless the potential's way in to it has a hump that would hinder it. A lower start behind such a hump is noted, or listed as a reaction if it binds by over 1.8 eV. Each search's energies count from the lowest, in DFT, of a few forms of the layer alone, among them any lower one that it had itself made. These reactions were searched, unless a note says otherwise: the sort that is fastest on the clean face and up to two others, at the roomiest places that the layer leaves, and the likeliest of a few sorts of attack on the inhibitor. For each, the precursor was lowered into the layer from up to 32 starts, held with its bonds half made, and annealed. The lowest structures were climbed to saddles, or scanned along those bonds. Where the top was low, the precursor was also drawn back out by stages, to look for a higher point on its way in. DFT then converged the best path's top and its products, but didn't follow the path between them. A saddle has a negative curvature in DFT along the reacting bonds, and may have soft unstable motions besides. Where none was reached, the top is a structure that springs held, without the springs' energy, which can lie above or below the true saddle. Where the way in has a top too, the values are for the one whose free energy at 500 K is estimated to be higher, and each rate takes whichever is higher by its own method and temperature. A second learned potential also annealed some of the best structures, and its structure is used where DFT found that clearly lower. A lower pose or path, or another reaction altogether, may exist.", "warnings": "The optimiser's points go through the program's interface for dynamics, which can warn of a trajectory's energy whenever the search jumps to an unrelated structure. A real change of electronic state at a given structure shows against its single point, and is then listed as a doubt.", "states": "All of these are r²SCAN+rVV10's, unless a key names another method. An atom's number is its place in the cell, and a bonded neighbour is any atom within about 1.3 times the sum of the covalent radii, which at a saddle can be a mere contact. Energies count from the surface before the step, with any arriving gas far away. Atoms' moments are Hirshfeld's. The dipole is the whole cell's, and is positive where its positive end is on top. The room above a site is the mean distance to the inhibitors' nearest heavy atom from points 1.5, 3 and 4.5 Å above it, each counted up to 6 Å. Positions are those of the precursor and the atoms that hold it, with the vacuum along +z.", "rates": "Rates are by transition-state theory, from each named method's energies on r²SCAN+rVV10's structures, with a value for each temperature. The spread is the range of the methods' logarithms. rev-vdW-DF2 and optB88-vdW are close kin, so their agreement shows little. Gases are ideal, with their translation, rigid rotation, symmetry number and spin. Vibrations from the clean face are r²SCAN+rVV10's harmonic ones for the same sort of state without the inhibitor, so they leave out any entropy that crowding takes. Estimated vibrations come from a rule of ours, which turns a gas's rigid motions into soft vibrations and is fitted to calculated ones, so their prefactors are only typical ones. On 919 calculated states, most of them outside that fit, it misses the free energy's thermal part by 12% on average (about 13-fold in a rate at 280 °C), and by far more with bulky ligands, so it's shifted to match a like calculated state where there is one. Every site is taken to cover 0.2 nm², to match the calculated one, to ignore its neighbours and to trap each molecule that strikes it while it's empty. Desorption follows from that by detailed balance. “At once” marks a constant over kT/h, about 10¹³ s⁻¹, where this theory fails and no spread is given. A reaction's rate is how fast an unreacted site is converted for good, if that were its only reaction. A product can fall back until its by-product leaves, or until a further step uses it up, which is assumed to take a second. Only the time that a site spends unreacted is counted, so a rate can exceed that step's. The rate includes the wait for a molecule, so it can't exceed the collisions, and methods that all reach that limit may still differ on the barrier. Tunnelling, other conformers and a weakly bound molecule's free gliding are left out, so the spread isn't the whole error. These are single steps on an ideal face, and not rates of growth."}, "known_errors": ["A second check judged r²SCAN+rVV10's mean errors by pass marks that we fixed beforehand. Its measurements are mostly of small molecules, and its desorptions mostly of weakly bound ones, near 200 K. The 55 free-energy barriers to desorption from metals were 22% off, mostly too high, which passes, but is no better than guessing one value for all (rev-vdW-DF2 was 30% off, mostly too low, and misses). Without Au and Ag r²SCAN+rVV10's error is 32%, which would miss. The 31 on bare oxides and graphite were 18% off, which passes (rev-vdW-DF2 was 29% off, and misses). The 20 prefactors of desorption were 1.5 decades off, mostly too high, which only just passes, but is no better than guessing one value for all. The 16 free-energy barriers to a first reaction on metals were 26% off, mostly too low, which misses (rev-vdW-DF2 was 26% off, mostly too low, and misses). The 14 free-energy barriers to a layer's decomposition on metals were 51% off, mostly too high, which misses, and is no better than guessing one value for all (rev-vdW-DF2 was 50% off, and misses). The worst was four times too high, in a perfect layer that left its fragments no free site, and 3 more layers gave no value. The 10 chances that a precursor reacts at a collision were 4.2 decades off, too high in 8, which misses, and is no better than guessing one value for all (rev-vdW-DF2 was 4.0 decades off, too high in 8, and misses). About half of those references are our estimates from the dose that saturates a face, whereas the calculation is for its best site. The 12 chances that H₂ or CH₄ reacts at a collision with a metal were 1.6 decades off, too high in 12, which passes (rev-vdW-DF2 was 1.0 decades off, too high in 10, and passes). The 43 full layers' densities were 27% off, which misses. On metals the outcome was right for 42 of 43 molecules that react on heating, and 18 of 27 that leave whole, which misses. Another 5 of its slowest cases hadn't ended. No rate was checked for a precursor of Mo, Ru or Hf, on a native oxide, or for any precursor on a layer.", "The layer is one packing in a small periodic cell, on an ideal slab, and a missing molecule repeats in every cell. A real layer has a range of gaps, and boundaries and dirt, and can spread aside to make room. A co-reactant can also change it, as by hydrolysing a silane's remaining ligands. So these numbers don't say whether a real film grows. No barrier in a layer has been checked against a measurement.", "Forty cases on layers were searched again, from another seed and with twice the effort. In r²SCAN+rVV10, 76 bound states moved by 0.06 eV on average (5% of the binding), and three were lower by 0.2 to 0.9 eV. 126 reactions' tops moved by 0.15 eV (13% of their mean distance from the gas's level): 12 were lower by 0.2 to 1.3 eV, and 14 higher by 0.2 to 1.0. Both searches share their potentials and their rules for sites, and can miss the same path.", "Outside the rates, energies are electronic ones, extrapolated to no smearing, with no zero-point, thermal or entropy terms and no spin–orbit coupling. They hold for this slab and coverage, and the slab's size wasn't varied for this case.", "These are calculated steps on ideal slabs, and no forecast of whether or where a film grows, even where the methods agree. A rule that we built on such steps called 22 of 50 published cases of selective deposition rightly (44%), where always saying “no selectivity” gets 25.", "The TaN(100) slab isn't in its lowest form. The values here count from the slab as it was prepared, unless they say otherwise. We didn't test whether a state has taken a lower form.", "Our TaN(100) has only three planes, which may be too few. "], "doubts": ["Real cubic TaN has vacancies. This perfect, thin slab distorts, which lifts one top N in four and lowers the energy by about 0.17 eV for each top Ta. That pattern is this cell's, not a measured one, and an adsorbate can change it."], "on_the_full_layer": {"doubts": ["Some of these results are doubtful; see the notes after them."], "the_layer_alone": {"room_above_the_roomiest_site_Å": 4.2, "moments_muB": {"cell": 1.32}, "work_function_eV": 2.45, "cell's_moment_by_method_muB": {"r²SCAN+rVV10": 1.3, "rev-vdW-DF2": 0.0, "optB88-vdW": 0.0}, "dipole_e_Å": 1.02}, "binding": {"doubts": ["Some of these results are doubtful; see the notes after them."], "value": {"quantity": "adsorption energy of the whole precursor, which is negative where it binds", "eV": {"r²SCAN+rVV10": -6.67, "optB88-vdW": -6.01, "rev-vdW-DF2": -5.87}, "agreement": "The slab's 3 methods with dispersion agree on the sign, and span 0.80 eV, or 12% of r²SCAN+rVV10's value."}, "held_by": "bonding of its Cl to the face's Ta and bonding of its Mo to the face's N", "shortest_distances_Å": {"its Cl to the face's Ta": 2.44}, "height_of_its_Mo_above_the_undisturbed_layer's_highest_heavy_atom_Å": -2.8, "bader_charge_of_the_bound_molecule_e": -1.81, "notes": ["optB88-vdW's values are less sure, since the program warned of the bound precursor and the layer alone (density in vacuum).", "In optB88-vdW the atoms' moments differ much from r²SCAN+rVV10's in the bound precursor and the layer alone.", "rev-vdW-DF2's values are less sure, since the program warned of the bound precursor and the layer alone (density in vacuum).", "In rev-vdW-DF2 the atoms' moments differ much from r²SCAN+rVV10's in the bound precursor and the layer alone."], "notes_on_the_results": {"doubts": ["The program warned of the electronic state or energy of the bound precursor (density in vacuum)."]}}, "reactions": [{"sort": "scission of its Mo–Cl bond", "equation": "MoCl₅ → MoCl₄* + Cl*", "outcome": "Its products didn't keep their bonds as DFT relaxed them."}], "not_searched": ["No further reaction was searched, since in the learned potential the precursor reacts freely with the face itself."], "note_on_the_rates": "The bound precursor hardly leaves at these temperatures, so its metal is taken up however slowly it then reacts.", "rates": {"celsius": [250, 400, 550], "gas_pressure_Pa": 10, "log10_collisions_with_a_site_per_second": [4.1, 4.1, 4.0], "the_whole_molecule": {"vibrations": "estimated", "entropy_of_adsorption_J_per_mol_K_at_400_C_and_1_bar": -225, "desorption": {"log10_prefactor_per_second_at_400_C": 19.6, "arrhenius_activation_energy_eV_at_400_C": {"r²SCAN+rVV10": 6.52, "rev-vdW-DF2": 5.72, "optB88-vdW": 5.87}, "log10_rate_constant_per_second": {"r²SCAN+rVV10": [-43.2, -29.2, -20.3], "rev-vdW-DF2": [-35.5, -23.2, -15.4], "optB88-vdW": [-36.9, -24.3, -16.3], "spread": [7.7, 6.0, 4.9]}}, "log10_share_of_sites_taken_if_it_did_not_react": {"r²SCAN+rVV10": [0.0, 0.0, 0.0], "rev-vdW-DF2": [0.0, 0.0, 0.0], "optB88-vdW": [0.0, 0.0, 0.0], "spread": [0.0, 0.0, 0.0]}}}, "notes_on_the_results": {"doubts": ["The single point of the layer alone lies 0.05 eV below the run that made its structure, so the two are probably in different electronic states.", "The program warned of the electronic state or energy of the layer alone (density in vacuum).", "No reaction with lasting products was found, which doesn't show that there is none."]}}, "run_times": ["annealing of the layer with the learned potential PET-MAD and D3(BJ), 2 runs (138 to 159 atoms): 250 to 773 s each on 16 vCPUs (AMD EPYC, Intel Xeon).", "search for the precursor's poses on the layer with the learned potential PET-MAD and D3(BJ), 2 runs (144 to 165 atoms): 765 to 783 s each on 16 vCPUs (AMD EPYC).", "search for the precursor's reaction in the layer with the learned potential PET-MAD and D3(BJ), 2 runs (144 to 165 atoms): 1,901 to 2,740 s each on 16 vCPUs (AMD EPYC, Intel Xeon).", "r²SCAN+rVV10 relaxation of a molecule in the DFT code, with the learned potential PET-MAD choosing the steps (6 atoms): 102 s on 8 vCPUs (AMD EPYC).", "r²SCAN+rVV10 single point of a molecule in the DFT code, with a search for lower electronic states (6 atoms): 49 s on 8 vCPUs (AMD EPYC).", "r²SCAN+rVV10 relaxation, with the learned potential PET-MAD choosing the steps, 6 runs (144 to 165 atoms): 2,596 to 5,837 s each on 32 vCPUs (AMD EPYC, Intel Xeon).", "anneals by molecular dynamics, and relaxations with a learned potential, and not DFT, 3 runs (144 to 165 atoms): 138 to 204 s each on one shared H100.", "r²SCAN+rVV10 single point, with a search for lower electronic states, 7 runs (138 to 165 atoms): 1,036 to 10,477 s each on 32 vCPUs (AMD EPYC, Intel Xeon).", "r²SCAN+rVV10 relaxation, with the learned potential PET-MAD choosing the steps, 3 runs (138 to 159 atoms): 268 to 994 s each on 16 vCPUs (AMD EPYC, Intel Xeon).", "rev-vdW-DF2 single point, with a search for lower electronic states, 7 runs (138 to 165 atoms): 417 to 843 s each on 32 vCPUs (AMD EPYC, Intel Xeon).", "optB88-vdW single point, with a search for lower electronic states, 7 runs (138 to 165 atoms): 393 to 1,191 s each on 32 vCPUs (AMD EPYC, Intel Xeon).", "rev-vdW-DF2 single point of a molecule in the DFT code, with a search for lower electronic states (6 atoms): 35 s on 8 vCPUs (AMD EPYC).", "optB88-vdW single point of a molecule in the DFT code, with a search for lower electronic states (6 atoms): 52 s on 8 vCPUs (AMD EPYC).", "r²SCAN+rVV10 search for a saddle in the DFT code, with the learned potential PET-MAD choosing the steps, 2 runs (144 atoms): 3,749 to 6,680 s each on 32 vCPUs (AMD EPYC, Intel Xeon)."]}